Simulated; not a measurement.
{"step": "CH2CH* → CH2C* + H*", "face": "Ni(111)", "about": "Part of a network of reactions for the thermal atomic layer deposition of Ni on itself. The slab was cut from the crystal at rev-vdW-DF2's lattice (a = 3.497 Å), and is 6.1 Å thick, with its lowest 50% of atoms held. It's a magnet in rev-vdW-DF2, with up to 0.7 μB on an atom, and the learned potentials that proposed its structures take no spin. In rev-vdW-DF2's tests of this slab with Cl, CO and an adatom, a finer k-mesh than the energies' moved an energy of adsorption by up to 0.01 eV (0.8%), a wider cell (where the site was the same) by 0.007 eV (0.4%), and more held layers by 0.01 eV (0.6%), where the percentages are of those energies' mean size. r²SCAN+rVV10 makes the clean slab a stronger magnet than rev-vdW-DF2 does (0.81 μB an atom against 0.65), and can stand apart on it: counted from CH₄ and H₂, it puts a C atom 0.48 eV higher, against at most 0.13 on the pure metals without spin.", "method": "Plane-wave PAW DFT in our DFT code. rev-vdW-DF2 made the structures and vibrations, from starts that learned potentials proposed, and r²SCAN+rVV10, optB88-vdW and RPBE are single points on those structures. optB88-vdW is close kin to rev-vdW-DF2, so their agreement shows little, and RPBE has no dispersion, so it binds large fragments too weakly. A star marks what is adsorbed. Each fragment is alone in its cell on a clean face, where a film that grows is crowded and rough. Energies are electronic, with no zero-point energy unless they say so. The slab is Ni64, with its lowest 32 atoms held, in a cell of 0.85 nm² by 22.5 Å, with a dipole correction. Its k-mesh is 2×2 shifted for structures and 3×3 shifted for energies, which are extrapolated from a Gaussian smearing of 0.2 eV. Each energy had a search for lower electronic states. rev-vdW-DF2's also tested for a magnet, and the other methods have spin only where it found one. Wavenumbers are with the slab held still, so by the reduced mass the stretch of a bond to one of its atoms is too low, by up to about half where that atom is much the lighter. Reactants and products are each at their lowest found, and apart, from runs that aren't among those timed here. Atoms count as bonded within 1.22 times the sum of their covalent radii plus 0.1 Å, and hollows of different stacking aren't told apart.", "search": "The learned potential PET-MAD began 18 scans and 40 guesses with the bonds half made, and refined the lowest, which it also tried at 24 other places. Another learned potential climbed from 32 copies of the lowest tops. DFT tried 1 of the lowest paths, and a lower one may exist. Moves between sites and conformers are taken to be faster than the step. One calculator jumped between all these structures, which is the likely cause of any warning on its trajectory's energy.", "known_errors": ["Against 15 barriers of small molecules on Ru, Rh, Ir and NiAl, derived from measurements (three are those of functionals that match molecular beams, one of them RPBE), the mean absolute error was 0.41 eV (46% of the mean size) in rev-vdW-DF2, 0.50 (55%) in r²SCAN+rVV10, 0.35 (39%) in optB88-vdW and 0.16 (18%) in RPBE. On average rev-vdW-DF2 put the 7 from the gas 0.56 eV (77%) too low, the 5 splittings on the surface 0.29 eV (31%) too low and the 3 recombinations 0.28 eV (22%) too high. In rev-vdW-DF2, 29 differences between them of over 0.2 eV (0.87 on average) were 58% off, and 86% had the right sign. So rev-vdW-DF2 missed our pass mark (0.2 eV and 25%, with differences under 50% off and 85% right in sign). RPBE met it. Trends between faces are barely tested. No measured case had a halogen, a precursor or a large ligand, or was on Mo or a silicide.", "A random 162 steps were searched again on PET-MAD alone, about three times as hard and from another seed. In rev-vdW-DF2 its top was over 0.1 eV lower (about 14% of a typical barrier) in 24, and that much higher in 11. Only 10 of the lower ones were converged saddles that lead to the products, and those were at most 0.5 eV lower.", "As a test of the program alone, VASP made r²SCAN+rVV10 single points on the same structures for 1099 steps of smaller fragments without spin. Its barriers differed from our DFT code's by a mean 0.004 eV (0.6% of their mean size), and by at most 0.03."], "outcome": "The top is a saddle that was converged on DFT's forces, with a negative curvature along its mode. DFT relaxations from its two sides gave the structures before and after it. Those could stop at 0.05 eV/Å, so either may be a shelf and no true minimum.", "top_above_the_reactants_eV": {"rev-vdW-DF2": 0.31, "r²SCAN+rVV10": 0.35, "optB88-vdW": 0.33, "RPBE": 0.34, "range": "0.04 eV, 12% of their mean size (0.04 eV without RPBE)"}, "reaction_energy_eV": {"rev-vdW-DF2": -0.34, "r²SCAN+rVV10": -0.26, "optB88-vdW": -0.33, "RPBE": -0.3, "range": "0.08 eV, 26% of their mean size (0.08 eV without RPBE)", "signs": "agree"}, "rates": {"about": "By transition-state theory, at kT/h over the highest in free energy of the top and the two sides, with no tunnelling, diffusion or count of equivalent paths. Where two fragments meet, a constant is per site, and is to be multiplied by both coverages. The adsorbate's atoms vibrate harmonically on a rigid slab, with imaginary modes and those under 50 cm⁻¹ raised to that, which understates the entropy of what is loosely bound.", "°C": [200, 300, 400], "forward": {"rev-vdW-DF2_zero_point_change_to_the_top_eV": -0.1, "rev-vdW-DF2_prefactor_over_the_top_at_300_°C_per_s": "9.9e+12", "log10_rate_constant_per_s": {"rev-vdW-DF2": [10.7, 11.2, 11.5], "r²SCAN+rVV10": [10.3, 10.8, 11.2], "optB88-vdW": [10.5, 11.0, 11.3], "RPBE": [10.4, 10.9, 11.3], "range": [0.4, 0.4, 0.3], "range_without_RPBE": [0.4, 0.4, 0.3]}}, "backward": {"rev-vdW-DF2_zero_point_change_to_the_top_eV": -0.02, "rev-vdW-DF2_prefactor_over_the_top_at_300_°C_per_s": "1.2e+13", "log10_rate_constant_per_s": {"rev-vdW-DF2": [6.4, 7.6, 8.5], "r²SCAN+rVV10": [6.8, 8.0, 8.8], "optB88-vdW": [6.2, 7.5, 8.4], "RPBE": [6.4, 7.6, 8.5], "range": [0.6, 0.5, 0.4], "range_without_RPBE": [0.6, 0.5, 0.4]}}}, "in_rev-vdW-DF2": {"apart": {"CH2CH*": "C to 3 Ni; H to 1 Ni; C to 1 Ni", "CH2C*": "C to 3 Ni; C to 1 Ni", "H*": "H to 3 Ni"}, "along_the_path": {"before": {"eV_against_the_top_on_the_structures_mesh": -0.31, "parting_C1–H2_Å": 1.16, "bonded": "C to 3 Ni; H to 1 Ni; C to 1 Ni"}, "top": {"eV_against_the_top_on_the_structures_mesh": 0.0, "parting_C1–H2_Å": 1.67, "bonded": "C to 3 Ni; H to 1 Ni; C to 1 Ni"}, "after": {"eV_against_the_top_on_the_structures_mesh": -0.65, "parting_C1–H2_Å": 2.93, "bonded": "C to 3 Ni; H to 3 Ni; C to 1 Ni"}}, "at_the_top": {"bonds_to_the_slab_Å": {"C1–Ni(s)": [1.85, 1.86, 1.93], "H2–Ni(s)": [1.49], "C3–Ni(s)": [2.13]}, "own_bonds_Å": {"C1–C3": 1.39, "C3–H4": 1.09, "C3–H5": 1.09}, "bader_charge_e": -0.41, "bader_charges_e": {"C1": -0.4, "H2": -0.03, "C3": -0.09, "H4": 0.06, "H5": 0.06}, "work_function_eV": {"clean": 5.33, "with_it": 4.91}, "d_band_centre_of_the_bonded_atoms_when_clean_eV": -1.46, "moment_of_the_cell_μB": {"clean": 41.45, "with_it": 40.11}, "largest_move_of_a_slab_atom_Å": 0.14, "wavenumbers_cm-1": "731i 172 218 308 376 443 525 618 864 966 1288 1426 1910 3007 3085", "structure_Å": "C1 0.00 0.00 1.26; H2 1.39 0.88 1.56; C3 -0.94 0.44 2.18; H4 -1.68 -0.25 2.59; H5 -0.79 1.36 2.75; Ni(s) -1.36 0.76 0.11; Ni(s) -0.02 -1.44 0.07; Ni(s) 1.23 0.73 0.09"}}, "run_times": ["a search for a fragment's poses with the learned potential PET-MAD (69 atoms): 86 s on 16 vCPUs (AMD EPYC).", "a search for a step's saddles with the learned potential PET-MAD (69 atoms): 688 s on 16 vCPUs (AMD EPYC).", "rev-vdW-DF2 search for a saddle and its ends in our DFT code, with the learned potential PET-MAD choosing the steps (69 atoms): 992 s on 16 vCPUs (AMD EPYC).", "rev-vdW-DF2 relaxation of a slab in our DFT code (64 atoms): 78 s on 16 vCPUs (AMD EPYC).", "rev-vdW-DF2 single point on a slab in our DFT code, with a search for lower electronic states, 3 runs (64 to 69 atoms): 141 to 168 s each on 16 vCPUs (AMD EPYC, Intel Xeon).", "r²SCAN+rVV10 single point on a slab in our DFT code, with a search for lower electronic states, 2 runs (64 to 69 atoms): 550 to 876 s each on 16 vCPUs (Intel Xeon).", "optB88-vdW single point on a slab in our DFT code, with a search for lower electronic states, 2 runs (64 to 69 atoms): 132 to 158 s each on 16 vCPUs (AMD EPYC).", "RPBE single point on a slab in our DFT code, with a search for lower electronic states, 2 runs (64 to 69 atoms): 134 to 316 s each on 16 vCPUs (AMD EPYC, Intel Xeon).", "searches for saddles and their ends with a learned potential, and not DFT (69 atoms): 29 s on one shared H100.", "rev-vdW-DF2 force constants of an adsorbate by finite differences in our DFT code (69 atoms): 981 s on 16 vCPUs (Intel Xeon)."]}